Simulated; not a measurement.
{"formula": "Na2RuCl6", "space_group": "P2_1/c", "property": "orbital make-up of the electronic states", "method": {"name": "r²SCAN, with Löwdin's projections of the states", "program": "our DFT code", "known_error": "In our tests on 61 crystals, our DFT code and VASP agreed within 0.05 eV on a centre and 1 point on a share nine times in ten, but another choice of orbitals often changes a share by 10 to 60% of itself, and typically moves a centre by 0.1 eV, or by 0.3 for an early metal's d and 0.7 for a metal's p."}, "notes": ["Our DFT code projects the states on free atoms' orbitals, made orthogonal by Löwdin's method, and our own script averages over energy, so counts and shares are approximate.", "A shell's centre is the mean energy of the middle 80% of its filled states, over all its element's atoms, and its marks are the means around their 10% and 90% points. Its count includes its share of the bonds, so a formally empty shell has one too.", "Energies are from the valence-band top, and states are counted down to −12 eV, or −17 for Cl 3p. A shell may have gaps between its marks, so its centre is a mean and needn't be a level. Weight in a distant band can pull a mark far out, and the centre too.", "The shares of the highest filled and the lowest empty state are means over any states that are degenerate with them. Those within 0.3 eV can differ, since a flatter band nearby can outweigh that state.", "The rest of the states lies in shells that aren't named, such as most elements' outer s, or in no orbital, as between the atoms. Most metals' empty p shells aren't projected on, so their neighbours' counts and shares take in part of that weight.", "The remaining notes are on the crystal's structure and ground state.", "r²SCAN can choose the wrong magnetic order, or give one to a crystal that really has none."], "caution": "The crystal's structure or ground state is in some doubt; see the notes after the results.", "structure": {"cell": {"a": 6.547, "b": 6.86, "c": 11.172, "beta": 122.4}, "sites": [["Na", "4e", 0.3054, 0.1004, 0.7717], ["Ru", "2a", 0, 0, 0], ["Cl", "4e", 0.1081, 0.0268, 0.2361], ["Cl", "4e", 0.2205, 0.713, 0.0552], ["Cl", "4e", 0.3461, 0.1828, 0.0566]], "relaxed_in": "r²SCAN", "starting_structure": "a calculated one from the Alexandria database"}, "values": {"filled_shells": {"Ru 4d": {"electrons_per_atom": 6.3, "centre_eV": -3.37, "lower_mark_eV": -5.0, "upper_mark_eV": -0.4}, "Cl 3p": {"electrons_per_atom": 5.4, "centre_eV": -2.65, "lower_mark_eV": -4.6, "upper_mark_eV": -1.3}}, "shares_within_0.3_eV_of_the_valence_band_top_percent": {"Ru 4d": 64, "Cl 3p": 33, "the rest": 2}, "shares_within_0.3_eV_of_the_conduction_band_bottom_percent": {"Ru 4d": 69, "Cl 3p": 29, "the rest": 2}, "shares_of_the_highest_filled_state_percent": {"Ru 4d": 63, "Cl 3p": 36, "the rest": 1}, "shares_of_the_lowest_empty_state_percent": {"Ru 4d": 71, "Cl 3p": 27, "the rest": 2}}, "ground_state": {"method": "r²SCAN", "program": "our DFT code", "energy_above_hull_meV_per_atom": 0, "magnetic_order": "antiferromagnetic", "kind_of_order_is_decided_in_this_method": false}, "notes_on_the_results": {"notes": ["The remaining notes are on the crystal's structure and ground state.", "The magnetic order is undecided, since the lowest states are too close to rank with confidence.", "The gap depends on the order: in r²SCAN and on the same k-points, another state, with a net moment of 2.0 μB per formula unit, has a gap that is 0.11 eV narrower.", "Without a U, the gap in r²SCAN of a compound with moments on an open d shell can be several times too narrow.", "The ground state leaves out spin–orbit coupling, which is strong on Ru, and can change or remove the moments, and with them the order and any gap."]}, "run_times": {"this_property": ["Our DFT code, r²SCAN single point with density of states (36 atoms, 45 k-points, 216-point k-mesh for the density of states, spin-polarised): 12 min on 16 vCPUs (Intel Xeon)."]}}